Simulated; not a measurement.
{"formula": "Ti9Nb4Al11", "space_group": "Cmmm", "property": "magnetic ground state among collinear orders", "method": {"name": "r²SCAN", "program": "dft", "known_error": "On metals with no moment on V to Ni or in an f shell in our tests, it told rightly whether a magnet has a net moment or is an antiferromagnet in 4 of 7, gave moments to 7 of 18 that have no magnetic order, and made weak magnets' moments several times too large. Its competing phases and elements may have used any of our builds. Put on one zero, their energies agreed within 0.13 meV per atom in nine of ten, but about one magnetic run in fifty ended in another state."}, "notes": ["The moments are spins alone, and a site's is that within a sphere whose radius is about 0.4 of its atom's shortest bond.", "A label such as Ti1 counts that element's sites, in the structure's order.", "The polarisation is averaged over about 0.1 eV.", "r²SCAN can give a metal moments that are too large, or that the real one lacks, and can choose the wrong order."], "caution": "Some of these results are doubtful; see the notes after them.", "values": {"magnetic_order": "ferromagnetic", "kind_of_order_is_decided_in_this_method": false, "net_moment_μB_per_formula_unit": 2.19, "magnetisation_T": 0.064, "site_moments_μB": {"Ti1": 0.41, "Ti2": -0.25, "Ti3": 0.62, "Nb": -0.04}, "spin_polarisation_at_fermi_level_percent": 12, "list_of_orders": [{"order": "spins opposed in all of the Ti2–Ti3 pairs at 2.81 Å, all of the Ti2–Ti2 pairs at 4.02 Å, all of the Ti3–Ti3 pairs at 4.27 Å and half of the Ti1–Ti3 pairs at 4.64 Å", "energy_meV_per_magnetic_atom": -1.2}, {"order": "spins opposed in all of the Ti2–Ti3 pairs at 2.81 Å, none of the Ti2–Ti2 pairs at 4.02 Å, none of the Ti3–Ti3 pairs at 4.27 Å and none of the Ti1–Ti3 pairs at 4.64 Å (0.4 to 0.7 μB on only 7/9 of the Ti)", "energy_meV_per_magnetic_atom": -1.1}, {"order": "spins opposed in all of the Ti2–Ti3 pairs at 2.81 Å, none of the Ti2–Ti2 pairs at 4.02 Å, none of the Ti3–Ti3 pairs at 4.27 Å and all of the Ti1–Ti3 pairs at 4.64 Å", "energy_meV_per_magnetic_atom": -0.5}, {"order": "parallel spins", "energy_meV_per_magnetic_atom": 0}]}, "structure": {"cell": {"a": 16.717, "b": 16.926, "c": 2.793}, "sites": [["Ti", "2a", 0, 0, 0], ["Ti", "8p", 0.085, 0.3811, 0], ["Ti", "8p", 0.2473, 0.124, 0], ["Nb", "8p", 0.0846, 0.1361, 0], ["Al", "2c", 0.5, 0, 0.5], ["Al", "4h", 0.1521, 0, 0.5], ["Al", "4h", 0.3284, 0, 0.5], ["Al", "4j", 0, 0.2594, 0.5], ["Al", "8q", 0.1678, 0.2554, 0.5]], "relaxed_in": "r²SCAN", "starting_structure": "a calculated one from the Alexandria database"}, "ground_state": {"method": "r²SCAN", "program": "dft", "energy_above_hull_meV_per_atom": 59}, "notes_on_the_results": {"notes": ["By their coarse meshes of k-points, the list's energies can be several meV off.", "The magnetic order is undecided, since the lowest states are too close to rank with confidence. One of them has a net moment of 0.4 μB per formula unit, and the values are for another.", "This is the lowest state found from 85 collinear starts. The list's distances and energies, per magnetic atom, are from rougher runs with fewer k-points, on the structure relaxed from parallel spins. The differences below zero are too small for those runs to tell, and the lowest had no final run. The list leaves out further states, from +0.2 up. The atoms that count as magnetic here are 5/9 of the Ti."]}}